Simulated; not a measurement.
{"formula": "Sr4Ag", "space_group": "Pm-3m", "property": "plasma frequency and Fermi velocity", "method": {"name": "r²SCAN", "program": "The DFT code and BoltzTraP2 26.3.1", "known_error": "In our tests on 28 metals, its plasma frequencies missed the measured ones by 13% in the median and were mostly too high, most of all in the magnets Fe and FeSn, at 1.7 and 2.6 times the measured."}, "notes": ["BoltzTraP2 interpolated the bands from 110 irreducible k-points. The sums over the Fermi surface are at 300 K, without spin–orbit coupling. The plasma frequency is Drude's, unscreened. All electrons are taken to have one mean free path λ, which isn't calculated. Correlations that make electrons heavier are left out.", "These are the figures of the magnetic order that is given, and can change much with that order.", "The remaining notes are on the crystal's structure and ground state.", "r²SCAN can give a metal moments that are too large, or that the real one lacks, and can choose the wrong order."], "values": {"plasma_frequency_eV": 3.16, "rms_fermi_velocity_1e5_m_per_s": 4.86, "resistivity_times_mean_free_path_1e-16_ohm_m2": 25.7, "spin_polarisation_of_current_percent": 10}, "structure": {"cell": {"a": 6.295}, "sites": [["Sr", "1a", 0, 0, 0], ["Sr", "3c", 0, 0.5, 0.5], ["Ag", "1b", 0.5, 0.5, 0.5]], "relaxed_in": "r²SCAN", "starting_structure": "a calculated one from the Alexandria database"}, "ground_state": {"method": "r²SCAN", "program": "dft", "energy_above_hull_meV_per_atom": 33, "magnetic_order": "ferromagnetic"}, "notes_on_the_results": {"notes": ["The mean plasma frequency is 2.34 eV for the majority spin and 2.12 eV for the minority spin, which add in squares. In these sums the two spins have 0.31 and 0.49 states per eV and atom, with root-mean-square velocities of 5.78 and 4.17 × 10⁵ m/s. With one relaxation time, the current's spin polarisation is 10%, in favour of the majority spin."]}, "run_times": {"this_property": ["r²SCAN single point with band energies, 2 runs (5 atoms, 500 k-points, spin-polarised): 39 s (bands at 28 k-points) and 41 s (bands at 44 k-points) on 4 vCPUs (Intel Xeon).", "r²SCAN single point with band energies, 3 runs (5 atoms, 500 k-points, spin-polarised): from 10 s to 20 s (both of those: bands at 320 k-points) on 16 vCPUs, summing to 50 s.", "BoltzTraP2, band interpolation and Boltzmann transport, 3 runs (5 atoms, 11 bands): from 5 s (110 irreducible k-points) to 6 s (44 irreducible k-points) on 4 vCPUs (Intel Xeon), summing to 17 s.", "Together these used 20 vCPU-minutes."]}}